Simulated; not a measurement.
{"series": "Ions by the loss of Me from GeMeₙ(OMe), in the gas", "what_changes": "the number of Me ligands, n", "about": "These values are gathered from the members' own records, and the series may have further members that aren't given here. A pair of members is compared in the methods that have both. The methods disagree on it if two put it in opposite orders, each by more than any stated margin, and it's otherwise too close to tell if one is within that margin. Signs are counted likewise. A percentage is null where the mean size is within the margin. Agreement between methods doesn't show that they're right.", "quantities": [{"quantity": "the threshold at 0 K of dissociative attachment, with the electron on what is lost, in eV", "methods_and_checks": ["A threshold is the least energy that an electron has to bring for the parts at rest, with no barrier or resonance calculated, and a negative one means that the step gives out energy. Single points in PySCF, in a triple-zeta basis with diffuse functions (quadruple zeta for CCSD(T)), on ωB97X-D3(BJ) structures, with a shared spin–orbit shift and, unless the value is vertical, zero-point energy. A member may never have been made. Each ion has the lowest form that any start reached. Other isomers weren't searched for, and may lie lower. Thresholds of attachment aren't checked against measurements."], "members": [{"member": "e⁻ + GeMe(OMe) → Ge(OMe) + CH3⁻", "ωB97M-V": 2.75, "PBE0-D3(BJ)": 2.81, "r²SCAN-D4": 2.73, "B2GP-PLYP-D3(BJ)": 2.8, "CCSD(T)": 2.75}, {"member": "e⁻ + GeMe2(OMe) → GeMe(OMe) + CH3⁻", "ωB97M-V": 1.43, "PBE0-D3(BJ)": 1.67, "r²SCAN-D4": 1.64, "B2GP-PLYP-D3(BJ)": 1.55, "CCSD(T)": 1.47}, {"member": "e⁻ + GeMe3(OMe) → GeMe2(OMe) + CH3⁻", "ωB97M-V": 3.36, "PBE0-D3(BJ)": 3.38, "r²SCAN-D4": 3.25, "B2GP-PLYP-D3(BJ)": 3.42, "CCSD(T)": 3.41}], "agreement": {"margin": 0.05, "all methods": {"on_each_member's_sign": {"agree": 3, "disagree": 0}, "on_each_pair's_order": {"agree": 3, "disagree": 0}}, "PBE0-D3(BJ) against ωB97M-V": {"on_each_member's_sign": {"agree": 3, "disagree": 0}, "on_each_pair's_order": {"agree": 3, "disagree": 0}, "mean_difference": 0.107, "mean_absolute_difference_as_percent_of_the_mean_size": 4.2, "mean_absolute_difference_in_changes_between_members_as_percent_of_their_mean_size": 11.4}, "r²SCAN-D4 against ωB97M-V": {"on_each_member's_sign": {"agree": 3, "disagree": 0}, "on_each_pair's_order": {"agree": 3, "disagree": 0}, "mean_difference": 0.0267, "mean_absolute_difference_as_percent_of_the_mean_size": 4.5, "mean_absolute_difference_in_changes_between_members_as_percent_of_their_mean_size": 16.6}, "B2GP-PLYP-D3(BJ) against ωB97M-V": {"on_each_member's_sign": {"agree": 3, "disagree": 0}, "on_each_pair's_order": {"agree": 3, "disagree": 0}, "mean_difference": 0.0767, "mean_absolute_difference_as_percent_of_the_mean_size": 3.1, "mean_absolute_difference_in_changes_between_members_as_percent_of_their_mean_size": 3.6}, "CCSD(T) against ωB97M-V": {"on_each_member's_sign": {"agree": 3, "disagree": 0}, "on_each_pair's_order": {"agree": 3, "disagree": 0}, "mean_difference": 0.03, "mean_absolute_difference_as_percent_of_the_mean_size": 1.2, "mean_absolute_difference_in_changes_between_members_as_percent_of_their_mean_size": 2.6}}}, {"quantity": "the threshold at 0 K of dissociative ionisation, in eV", "methods_and_checks": ["A threshold is the least energy that an electron has to bring for the parts at rest, with no barrier or resonance calculated, and a negative one means that the step gives out energy. Single points in PySCF, in a triple-zeta basis with diffuse functions (quadruple zeta for CCSD(T)), on ωB97X-D3(BJ) structures, with a shared spin–orbit shift and, unless the value is vertical, zero-point energy. A member may never have been made. Each ion has the lowest form that any start reached. Other isomers weren't searched for, and may lie lower. The check that follows covers only the members that are marked as within it. On 16 measured thresholds of dissociative ionisation (of halomethanes, three hydrides and three carbonyls), ωB97M-V is off by a mean of 0.25 eV (2.1%), which passes the limit of 3% that was set beforehand, as do its trends."], "members": [{"member": "e⁻ + GeMe(OMe) → Ge(OMe)⁺ + CH3 + 2 e⁻", "ωB97M-V": 9.21, "PBE0-D3(BJ)": 9.27, "r²SCAN-D4": 9.16, "B2GP-PLYP-D3(BJ)": 9.15, "CCSD(T)": 9.27}, {"member": "e⁻ + GeMe2(OMe) → GeMe(OMe)⁺ + CH3 + 2 e⁻", "ωB97M-V": 9.73, "PBE0-D3(BJ)": 9.72, "r²SCAN-D4": 9.58, "B2GP-PLYP-D3(BJ)": 9.67, "CCSD(T)": 9.83}, {"member": "e⁻ + GeMe3(OMe) → GeMe2(OMe)⁺ + CH3 + 2 e⁻", "ωB97M-V": 9.71, "PBE0-D3(BJ)": 9.63, "r²SCAN-D4": 9.51, "B2GP-PLYP-D3(BJ)": 9.63, "CCSD(T)": 9.78}], "agreement": {"margin": 0.05, "all methods": {"on_each_member's_sign": {"agree": 3, "disagree": 0}, "on_each_pair's_order": {"agree": 2, "disagree": 0, "too_close_to_tell": 1}}, "PBE0-D3(BJ) against ωB97M-V": {"on_each_member's_sign": {"agree": 3, "disagree": 0}, "on_each_pair's_order": {"agree": 2, "disagree": 0, "too_close_to_tell": 1}, "mean_difference": -0.01, "mean_absolute_difference_as_percent_of_the_mean_size": 0.5, "mean_absolute_difference_in_changes_between_members_as_percent_of_their_mean_size": 26.9}, "r²SCAN-D4 against ωB97M-V": {"on_each_member's_sign": {"agree": 3, "disagree": 0}, "on_each_pair's_order": {"agree": 2, "disagree": 0, "too_close_to_tell": 1}, "mean_difference": -0.133, "mean_absolute_difference_as_percent_of_the_mean_size": 1.4, "mean_absolute_difference_in_changes_between_members_as_percent_of_their_mean_size": 28.8}, "B2GP-PLYP-D3(BJ) against ωB97M-V": {"on_each_member's_sign": {"agree": 3, "disagree": 0}, "on_each_pair's_order": {"agree": 2, "disagree": 0, "too_close_to_tell": 1}, "mean_difference": -0.0667, "mean_absolute_difference_as_percent_of_the_mean_size": 0.7, "mean_absolute_difference_in_changes_between_members_as_percent_of_their_mean_size": 3.8}, "CCSD(T) against ωB97M-V": {"on_each_member's_sign": {"agree": 3, "disagree": 0}, "on_each_pair's_order": {"agree": 2, "disagree": 0, "too_close_to_tell": 1}, "mean_difference": 0.0767, "mean_absolute_difference_as_percent_of_the_mean_size": 0.8, "mean_absolute_difference_in_changes_between_members_as_percent_of_their_mean_size": 7.7}}}, {"quantity": "the threshold at 0 K of dissociative attachment, with the electron on what remains, in eV", "methods_and_checks": ["A threshold is the least energy that an electron has to bring for the parts at rest, with no barrier or resonance calculated, and a negative one means that the step gives out energy. Single points in PySCF, in a triple-zeta basis with diffuse functions (quadruple zeta for CCSD(T)), on ωB97X-D3(BJ) structures, with a shared spin–orbit shift and, unless the value is vertical, zero-point energy. A member may never have been made. Each ion has the lowest form that any start reached. Other isomers weren't searched for, and may lie lower. Thresholds of attachment aren't checked against measurements."], "members": [{"member": "e⁻ + GeMe(OMe) → Ge(OMe)⁻ + CH3", "ωB97M-V": 2.19, "PBE0-D3(BJ)": 1.98, "r²SCAN-D4": 1.78, "B2GP-PLYP-D3(BJ)": 2.13, "CCSD(T)": 2.12}, {"member": "e⁻ + GeMe2(OMe) → GeMe(OMe)⁻ + CH3", "ωB97M-V": 1.16, "PBE0-D3(BJ)": 1.16, "r²SCAN-D4": 1.0, "B2GP-PLYP-D3(BJ)": 1.17, "CCSD(T)": 1.15}, {"member": "e⁻ + GeMe3(OMe) → GeMe2(OMe)⁻ + CH3", "ωB97M-V": 1.85, "PBE0-D3(BJ)": 1.88, "r²SCAN-D4": 1.67, "B2GP-PLYP-D3(BJ)": 1.89, "CCSD(T)": 1.89}], "agreement": {"margin": 0.05, "all methods": {"on_each_member's_sign": {"agree": 3, "disagree": 0}, "on_each_pair's_order": {"agree": 3, "disagree": 0}}, "PBE0-D3(BJ) against ωB97M-V": {"on_each_member's_sign": {"agree": 3, "disagree": 0}, "on_each_pair's_order": {"agree": 3, "disagree": 0}, "mean_difference": -0.06, "mean_absolute_difference_as_percent_of_the_mean_size": 4.6, "mean_absolute_difference_in_changes_between_members_as_percent_of_their_mean_size": 23.3}, "r²SCAN-D4 against ωB97M-V": {"on_each_member's_sign": {"agree": 3, "disagree": 0}, "on_each_pair's_order": {"agree": 3, "disagree": 0}, "mean_difference": -0.25, "mean_absolute_difference_as_percent_of_the_mean_size": 14.4, "mean_absolute_difference_in_changes_between_members_as_percent_of_their_mean_size": 24.3}, "B2GP-PLYP-D3(BJ) against ωB97M-V": {"on_each_member's_sign": {"agree": 3, "disagree": 0}, "on_each_pair's_order": {"agree": 3, "disagree": 0}, "mean_difference": -0.00333, "mean_absolute_difference_as_percent_of_the_mean_size": 2.1, "mean_absolute_difference_in_changes_between_members_as_percent_of_their_mean_size": 9.7}, "CCSD(T) against ωB97M-V": {"on_each_member's_sign": {"agree": 3, "disagree": 0}, "on_each_pair's_order": {"agree": 3, "disagree": 0}, "mean_difference": -0.0133, "mean_absolute_difference_as_percent_of_the_mean_size": 2.3, "mean_absolute_difference_in_changes_between_members_as_percent_of_their_mean_size": 10.7}}}]}